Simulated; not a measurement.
{"formula": "PSF3", "space_group": "P2_1/c", "property": "refractive index and optical absorption", "method": {"name": "r²SCAN+rVV10 by independent particles, moved to HSE06's gap, without excitons, local fields, phonons or spin–orbit coupling", "program": "dft", "known_error": "In our tests on three crystals of molecules or rare-gas atoms the refractive index was 6 to 9% too high, partly because their relaxed cells are denser than the measured ones."}, "notes": ["Local fields, which are strong in a molecule or a molecular ion, would lower the index most along its bonds, and can halve the birefringence.", "The onsets rest on HSE06's gap, which is too narrow in such crystals, and leave out excitons, which lower a real edge and so take back much of that error, or reverse it. In our two tests, that gap lay 0.3 and 0.4 eV above the measured edge of absorption.", "The remaining notes are on the crystal's structure and ground state.", "In a crystal of molecules, the gap in r²SCAN+rVV10 was typically 35 to 45% narrower than by G₀W₀ in our tests."], "caution": "The crystal's structure or ground state is in some doubt; see the notes after the results.", "values": {"refractive_index_at_long_wavelengths": 1.58, "electronic_permittivity": 2.49, "refractive_index_at_589_nm": 1.6, "refractive_index_at_589_nm_by_polarisation": {"at 22° from c": 1.51, "at 56° from a": 1.57, "along b": 1.71}, "birefringence_at_long_wavelengths": 0.188, "birefringence_at_589_nm": 0.204, "abbe_number": 43, "onset_of_direct_absorption_at_1_per_μm_eV": 6.34, "onset_above_band_gap_eV": 0.12, "onset_of_direct_absorption_at_10_per_μm_eV": 7.0, "direct_absorption_at_589_nm_per_μm": 0, "efficiency_of_an_ideal_solar_cell_0.5_μm_thick_by_direct_absorption_percent": 0.0}, "structure": {"cell": {"a": 8.243, "b": 5.771, "c": 9.129, "beta": 123.51}, "sites": [["P", "4e", 0.2167, 0.2111, -0.0041], ["S", "4e", 0.32, 0.5825, 0.5864], ["F", "4e", 0.0182, 0.2235, 0.8191], ["F", "4e", 0.1759, 0.1279, 0.607], ["F", "4e", 0.3338, 0.1227, 0.4566]], "relaxed_in": "r²SCAN+rVV10", "starting_structure": "a calculated one from the Alexandria database"}, "ground_state": {"method": "r²SCAN+rVV10", "program": "dft", "energy_above_hull_meV_per_atom": 6, "magnetic_order": "none"}, "notes_on_the_results": {"notes": ["Every transition is moved up by 0.81 eV, which makes the least direct gap 6.25 eV, as in HSE06. The band gap in HSE06 is 6.22 eV, and without phonons nothing is absorbed between the two.", "The transition across r²SCAN+rVV10's least direct gap, at Γ, is allowed: its Kane energy 2|p|²/m is 1.17 eV, as a mean over polarisations. Another strong transition lies only 0.11 eV higher, and isn't counted.", "Some polarisation reaches 1 per μm at 6.26 eV, and at 6.72 eV all of them do, a spread of 0.46 eV. The first polarisation lies nearly perpendicular to the bc plane and the last along b, 90° apart.", "Up to 13 eV, the mean ε₂, smoothed by 0.1 eV, has peaks of 4.8 at 7.7 eV and 5.3 at 10.9 eV.", "The remaining notes are on the crystal's structure and ground state.", "The crystal's relaxation moved far from the starting structure.", "The crystal lies 6 meV per atom above another structure of this formula, one built by analogy with a form of PHSF₂, in space group P2_1/c too but with its atoms arranged differently."]}, "run_times": {"this_property": ["HSE06 single point with band energies (20 atoms, 18 k-points, bands at 8 k-points): 20 s on 16 vCPUs (Intel Xeon).", "r²SCAN+rVV10 single point with independent-particle optics (20 atoms, 48 k-points, 136 bands, k·p interpolation between the k-points): 94 s on 4 vCPUs (Intel Xeon).", "r²SCAN+rVV10 single point with independent-particle optics (20 atoms, 48 k-points, 1 k-point for the optics, 43 empty bands): 14 s on 16 vCPUs (Intel Xeon).", "Together these used 15 vCPU-minutes."]}}